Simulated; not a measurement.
{"formula": "Fr2NaAsO4", "space_group": "P2_1/m", "property": "spin–orbit splittings at the band edges", "method": {"name": "r²SCAN with spin–orbit coupling", "program": "dft", "known_error": "In our tests on 11 semiconductors with no atom heavier than tellurium, r²SCAN's split-off energies were typically 5% under the measured ones (in Carrier and Wei, arXiv:cond-mat/0403409), while its gaps are usually too narrow, and its spin splittings have had only one test against measurement (Sakano et al., arXiv:1205.3005)."}, "notes": ["The bands, and so the gap, were made self-consistent with spin–orbit coupling, with no atom moved.", "The crystal has an inversion, which with time reversal keeps every level twofold, so no band's spins are split.", "The remaining notes are on the crystal's structure and ground state.", "Nearly all the compounds of Fr from which the hull is built are copies of like elements' compounds, so a missing competing phase is likelier than usual.", "The gap in r²SCAN is typically 20 to 30% too narrow, by our tests."], "structure": {"cell": {"a": 6.126, "b": 6.232, "c": 8.494, "beta": 92.43}, "sites": [["Fr", "2e", 0.1657, 0.25, 0.1881], ["Fr", "2e", 0.7034, 0.25, 0.4936], ["Na", "2e", 0.6393, 0.25, 0.9778], ["As", "2e", 0.2127, 0.25, 0.7678], ["O", "2e", 0.2024, 0.25, 0.568], ["O", "2e", 0.9543, 0.25, 0.8341], ["O", "4f", 0.3516, 0.0308, 0.8382]], "relaxed_in": "r²SCAN", "starting_structure": "a guess, made by putting other elements into another crystal's structure, with its cell estimated from like compounds, by learned potentials and a fit to DFT's volumes"}, "values": {"r²SCAN_gap_without_the_coupling_eV": 4.14, "r²SCAN_gap_with_the_coupling_eV": 4.13, "valence_top_at": "Γ", "conduction_bottom_at": "Γ", "valence_spin_splitting_meV": 0, "valence_spin_splitting_coefficient_α_eV_Å": 0, "conduction_spin_splitting_meV": 0, "conduction_spin_splitting_coefficient_α_eV_Å": 0}, "ground_state": {"method": "r²SCAN", "program": "dft", "energy_above_hull_meV_per_atom": 0, "magnetic_order": "none"}, "notes_on_the_results": {"notes": ["Without the coupling, neither edge is a threefold level that lies clear of the other bands, so no split-off energy is given."]}, "run_times": {"this_property": ["r²SCAN+SOC single point with band energies (16 atoms, 36 k-points, with a search for the band edges over many further k-points): 12 min on 16 vCPUs (Intel Xeon)."]}}